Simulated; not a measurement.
{"formula": "V2C", "space_group": "Pbcn", "property": "the elastic constants, and the bulk, shear and Young's moduli, in a hybrid", "method": {"name": "small strains in a hybrid, starting from the crystal as relaxed in HSEsol", "program": "dft", "run_in": "HSEsol", "as_run": ["The DFT code strained the relaxed crystal in HSEsol. Its stresses are corrected for a coarse k-mesh by runs of r²SCAN. r²SCAN has next to no gap there, so that correction is rough."], "in_general": "The crystal is strained slightly along each independent direction, in the hybrid that relaxed it and its own magnetic order. Each cell's atoms are relaxed on a coarse k-mesh, and r²SCAN's change of stress on a fine one corrects for that, except in a magnetic or correlated insulator, or where a strain nearly closes r²SCAN's gap. The moduli are Hill's means at 0 K. The DFT code relaxes the crystal and each strained cell's atoms, and gives the stresses. Our own scripts combine them and fit the constants.", "caveats": ["Those differ slightly, which adds to the error of any difference between the runs, and can by itself fail a check."]}, "caution": "Some of these results are doubtful; see the notes after them.", "structure": {"cell": {"a": 4.418, "b": 5.719, "c": 4.908}, "sites": [["V", "8d", 0.2376, 0.1151, 0.0748], ["C", "4c", 0, 0.3765, 0.25]], "relaxed_in": "HSEsol", "starting_structure": "a measured one from the Crystallography Open Database"}, "values": {"bulk_modulus_in_GPa": 297, "shear_modulus_in_GPa": 144, "Young's_modulus_in_GPa": 371}, "notes_on_the_results": {"notes": ["The DFT code strained the relaxed crystal in HSEsol. Its stresses are corrected for a coarse k-mesh by runs of r²SCAN. r²SCAN has next to no gap there, so that correction is rough.", "Elastic constants in GPa (atoms relaxed under strains of about 2%, x along a and y in the plane of a and b): C₁₁ = 522, C₁₂ = 201, C₁₃ = 168, C₂₂ = 443, C₂₃ = 241, C₃₃ = 485, C₄₄ = 148, C₅₅ = 137, C₆₆ = 164.", "A polycrystal, by Hill's mean: bulk modulus 297 GPa, shear modulus 144 GPa, Young's modulus 371 GPa, Poisson's ratio 0.29.", "With 192 k-points on the coarse mesh in place of 108, the bulk and shear moduli are 297 and 143 GPa, and single strains' stiffnesses move by up to 2%.", "Held at the hybrid's lattice and not its own, and with its atoms relaxed, r²SCAN gives a bulk modulus of 309 GPa and a shear modulus of 144 GPa."], "on_the_method": {"caveats": ["With 192 k-points on the coarse mesh in place of 108, the bulk and shear moduli are 297 and 143 GPa, and single strains' stiffnesses move by up to 2%."]}}, "run_times": {"this_calculation": ["r²SCAN relaxation in a fixed cell for the elastic constants, 7 runs (12 atoms, 1,560 k-points): from 58 s (5 steps) to 4.0 min (6 steps) on 16 vCPUs, summing to 15 min.", "HSEsol relaxation in a fixed cell for the elastic constants, 6 runs (12 atoms, 108 k-points): from 3.1 min (5 steps) to 7.8 min (7 steps) on 16 vCPUs, summing to 28 min.", "r²SCAN single point for the elastic constants, 12 runs (12 atoms): from 14 s (108 k-points) to 23 s (192 k-points) on 4 vCPUs (AMD EPYC), summing to 3.7 min.", "r²SCAN single point for the elastic constants, 6 runs (12 atoms, 1,560 k-points): 14 to 41 s each on 16 vCPUs, summing to 2.5 min.", "HSEsol single point for the elastic constants, 6 runs (12 atoms, 192 k-points): 1.7 to 4.2 min each on 16 vCPUs, summing to 16 min.", "Together these used 17 vCPU-hours."]}}